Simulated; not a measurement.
{"formula": "C12H23N2P", "space_group": "Cmc2_1", "property": "spin–orbit splittings at the band edges", "method": {"name": "r²SCAN with spin–orbit coupling", "program": "dft", "known_error": "In our tests on 11 semiconductors with no atom heavier than tellurium, r²SCAN's split-off energies were typically 5% under the measured ones (in Carrier and Wei, arXiv:cond-mat/0403409), while its gaps are usually too narrow, and its spin splittings have had only one test against measurement (Sakano et al., arXiv:1205.3005)."}, "notes": ["The bands, and so the gap, were made self-consistent with spin–orbit coupling, with no atom moved.", "The remaining notes are on the crystal's structure and ground state.", "In a crystal of molecules, the gap in r²SCAN+rVV10 was typically 35 to 45% narrower than by G₀W₀ in our tests."], "values": {"r²SCAN_gap_without_the_coupling_eV": 3.8, "r²SCAN_gap_with_the_coupling_eV": 3.8, "valence_top_at": "Γ", "conduction_bottom_at": "Γ", "valence_spin_splitting_meV": 0, "valence_spin_splitting_coefficient_α_eV_Å": "under 0.05", "conduction_spin_splitting_meV": 0, "conduction_spin_splitting_coefficient_α_eV_Å": "under 0.05"}, "structure": {"cell": {"a": 10.674, "b": 12.198, "c": 10.099}, "sites": [["C", "4a", 0, 0.021, 0], ["C", "4a", 0, 0.057, 0.3997], ["C", "4a", 0, 0.168, 0.4222], ["C", "4a", 0, 0.2143, 0.5588], ["C", "8b", 0.1469, 0.4088, 0.2294], ["C", "8b", 0.1601, 0.3537, 0.0942], ["C", "8b", 0.1606, 0.4669, 0.713], ["C", "8b", 0.2511, 0.367, 0.3214], ["H", "4a", 0, 0.027, 0.2988], ["H", "4a", 0, 0.1487, 0.6317], ["H", "4a", 0, 0.1996, 0.2279], ["H", "8b", 0.0823, 0.2658, 0.5746], ["H", "8b", 0.0918, 0.3849, 0.0235], ["H", "8b", 0.098, 0.4362, 0.6361], ["H", "8b", 0.151, 0.2646, 0.0991], ["H", "8b", 0.1417, 0.4228, 0.8051], ["H", "8b", 0.158, 0.1143, 0.777], ["H", "8b", 0.2531, 0.3726, 0.054], ["H", "8b", 0.2458, 0.2783, 0.3357], ["H", "8b", 0.2478, 0.4066, 0.4184], ["H", "8b", 0.2568, 0.4477, 0.6829], ["P", "4a", 0, 0.3796, 0.3264], ["N", "4a", 0, 0.09, 0.0798], ["N", "4a", 0, 0.2378, 0.3181]], "relaxed_in": "r²SCAN+rVV10", "starting_structure": "a measured one from the Crystallography Open Database"}, "ground_state": {"method": "r²SCAN+rVV10", "program": "dft", "energy_above_hull_meV_per_atom": 119, "magnetic_order": "none"}, "notes_on_the_results": {"notes": ["Without the coupling, neither edge is a threefold level that lies clear of the other bands, so no split-off energy is given.", "Spins at the valence edge: the band's two branches lie within 1 meV of each other. Near Γ they have no splitting that is linear in k, or one with a coefficient under 0.05 eV Å.", "Spins at the conduction edge: the band's two branches lie within 1 meV of each other. Near Γ they have no splitting that is linear in k, or one with a coefficient under 0.05 eV Å.", "The remaining notes are on the crystal's structure and ground state.", "Its volume ends 7% smaller than in the measured structure from which it began. The calculation leaves out thermal and zero-point expansion."]}, "run_times": {"this_property": ["r²SCAN single point, 2 runs (76 atoms): 10 s (16 k-points) and 18 s (60 k-points) on 16 vCPUs (AMD EPYC).", "r²SCAN single point with band energies, 2 runs (76 atoms, 16 k-points): 8 s (bands at 4 k-points) and 24 s (bands at 34 k-points) on 16 vCPUs (AMD EPYC).", "r²SCAN+SOC single point with band energies (76 atoms, 16 k-points, with a search for the band edges over many further k-points): 1.7 min on 16 vCPUs (AMD EPYC).", "Together these used 44 vCPU-minutes."]}}